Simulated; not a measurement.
{"formula": "KTlBaF6", "space_group": "P-31c", "property": "relaxed structure and formation energy", "method": {"name": "r²SCAN", "program": "our DFT code", "known_error": "On oxides and halides in our tests, it missed measured formation enthalpies by 0.07 eV per atom and volumes by 1% on average. Its competing phases and elements may have used any of our builds. Put on one zero, their energies agreed within 0.13 meV per atom in nine of ten, but about one magnetic run in fifty ended in another state."}, "notes": ["A learned potential took the relaxation's first steps, and DFT finished it. No distortion of lower symmetry was looked for, except any that an order of spins or orbitals brings, so the crystal may be unstable against one.", "The values with spin–orbit coupling rest on a further run, with no atom moved. All the others leave it out. In our tests on six compounds, our DFT code and VASP differed by 0.01 eV per atom on average in the coupling's effect on the formation energy.", "The hull is built from a list of measured and predicted phases of these elements, in the same method. Most of those were relaxed by a learned potential and then loosely by DFT, which in a few left the potential's cell as it was.", "Without spin–orbit coupling, which lowers free atoms of Tl, Pb, Bi and Po, the cohesive energy is too high.", "The formation energy is relative to bcc K, hcp Tl, bcc Ba and F₂ molecules.", "Our list of phases has no other structure of this formula, so none was compared.", "The gap of a halide in r²SCAN is typically 25 to 35% too narrow, by our tests."], "values": {"formation_energy_eV_per_atom": -2.944, "energy_above_hull_meV_per_atom": 85, "cohesive_energy_eV_per_atom": 4.08, "band_gap_eV": 4.5, "gap_is_direct": true, "least_direct_gap_eV": 4.5, "density_g_per_cm3": 4.55, "volume_Å3_per_atom": 20.06, "magnetic_order": "none", "formation_energy_with_spin_orbit_eV_per_atom": -2.93, "band_gap_with_spin_orbit_eV": 4.45, "least_direct_gap_with_spin_orbit_eV": 4.45, "dimensions_of_bonding": 3, "is_polar": false, "nearest_neighbours_Å": {"Tl–F": 2.18, "Ba–F": 2.61, "K–F": 2.62}, "neighbours": {"K": "6 F at 2.62 Å [KF₆ octahedron, angles 73 to 101°]", "Tl": "6 F at 2.18 Å [TlF₆ octahedron, angles 84 to 93°]", "Ba": "6 F at 2.61 Å [BaF₆ octahedron, angles 87 to 93°]", "F": "1 Tl at 2.18 Å, 1 Ba at 2.61 Å and 1 K at 2.62 Å"}, "shortest_distances_of_other_pairs_Å": {"K–Tl": 3.64}, "lowest_mixture_of_other_formulas": [{"formula": "TlBa2F7", "space_group": "P2_1/c", "share_of_atoms": 0.556, "formation_energy_eV_per_atom": -3.375, "structure_is_from": "the Materials Project"}, {"formula": "K2TlF5", "space_group": "Pnma", "share_of_atoms": 0.444, "formation_energy_eV_per_atom": -2.596, "structure_is_from": "Alexandria"}], "energy_above_that_mixture_meV_per_atom": 85}, "structure": {"cell": {"a": 6.308, "c": 10.481}, "sites": [["K", "2c", "1/3", "2/3", 0.25], ["Tl", "2d", "2/3", "1/3", 0.25], ["Ba", "2b", 0, 0, 0], ["F", "12i", 0.0533, 0.3704, 0.636]], "relaxed_in": "r²SCAN", "before_relaxation": {"source": "a calculated one from the Alexandria database", "space_group": "P-31c", "cell": {"a": 6.371, "c": 10.647}, "sites": [["K", "2c", "1/3", "2/3", 0.25], ["Tl", "2d", "2/3", "1/3", 0.25], ["Ba", "2b", 0, 0, 0], ["F", "12i", 0.0542, 0.3704, 0.6355]]}}, "notes_on_the_results": {"notes": ["Through its 6 F, Tl shares corners with 6 Ba. Through its 6 F, Ba shares corners with 6 Tl. That count leaves out K.", "No moments survive from a start with parallel spins.", "The band gap is direct, at Γ."]}, "run_times": {"relaxation_and_ground_state": ["The learned potential PET-MAD, first guess at the structure, which DFT may not use (18 atoms): 12 s on 4 vCPUs (Intel Xeon).", "Our DFT code, r²SCAN single point, 3 runs (18 atoms): from 12 s (32 k-points) to 24 s (144 k-points) on 4 vCPUs (Intel Xeon), summing to 58 s.", "Our DFT code, r²SCAN relaxation (18 atoms, 48 k-points, 5 steps): 6 s on 16 vCPUs (Intel Xeon).", "Our DFT code, r²SCAN single point with band energies (18 atoms, 48 k-points, bands at 38 k-points): 8 s on 16 vCPUs (Intel Xeon).", "Our DFT code, r²SCAN single point with band energies (18 atoms, 48 k-points, bands at 21 k-points): 16 s on 4 vCPUs (Intel Xeon).", "Our DFT code, r²SCAN+SOC single point with band energies (18 atoms, 32 k-points, bands at 8 k-points): 10 s on 16 vCPUs (Intel Xeon).", "Together these used 12 vCPU-minutes."]}}